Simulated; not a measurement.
{"formula": "TlIn2AlF6", "space_group": "P-1", "property": "band gap", "method": {"name": "HSE06, without phonons or spin–orbit coupling, but for the values that name the coupling", "program": "dft", "known_error": "In our tests on 150 semiconductors to which it gave 1 to 4 eV, HSE06 missed the measured gap by 0.3 eV on average, and was up to about 1 eV too narrow in ionic ones."}, "notes": ["HSE06's band edges were sought on its k-mesh, at points where the ground state's bands lie at or near their edges, and where its own levels pointed to a narrower gap. So a place that symmetry doesn't fix is usually taken from those bands, and is only rough.", "The change that spin–orbit coupling makes to the gap is from HSE06 made self-consistent with it.", "In our tests on five halides of Tl or Pb, HSE06's gap with the coupling was 0.4 to 1.0 eV narrower than the measured one.", "Coordinates of k are in the reciprocal axes of the conventional cell."], "caution": "The crystal's structure or ground state is in some doubt; see the notes after the results.", "structure": {"cell": {"a": 5.523, "b": 5.573, "c": 6.704, "alpha": 71.84, "beta": 70.37, "gamma": 62.24}, "sites": [["Tl", "1a", 0, 0, 0], ["In", "2i", 0.2368, 0.2424, 0.2792], ["Al", "1h", 0.5, 0.5, 0.5], ["F", "2i", 0.2206, 0.3699, 0.6091], ["F", "2i", 0.2578, 0.8318, 0.5782], ["F", "2i", 0.3985, 0.6159, 0.2484]], "relaxed_in": "r²SCAN", "starting_structure": "a calculated one from the Alexandria database"}, "values": {"band_gap_eV": 2.85, "gap_type": "indirect", "valence_top_at": "near k = (0.02, 0.42, 0.16)", "conduction_bottom_at": "near k = (0.16, −0.27, 0.46)", "least_direct_gap_eV": 3.18, "least_direct_gap_at": "near k = (−0.1, 0.3, 0.47)", "band_gap_with_spin_orbit_eV": 2.74, "least_direct_gap_with_spin_orbit_eV": 3.05}, "ground_state": {"method": "r²SCAN", "program": "dft", "energy_above_hull_meV_per_atom": 49, "band_gap_eV": 2.42, "band_gap_with_spin_orbit_eV": 2.29, "magnetic_order": "none"}, "notes_on_the_results": {"notes": ["The remaining notes are on the crystal's structure and ground state.", "The crystal's relaxation moved far from the starting structure."]}, "run_times": {"this_property": ["HSE06 single point with band energies, 2 runs (10 atoms): 17 s (60 k-points, bands at 13 k-points) and 19 s (3×3×3 k-mesh, bands at 4 k-points) on 16 vCPUs (Intel Xeon).", "HSE06+SOC single point with band energies (10 atoms, 3×3×3 k-mesh, bands at 4 k-points): 1.9 min on 16 vCPUs (Intel Xeon).", "Together these used 40 vCPU-minutes."]}}